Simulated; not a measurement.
{"formula": "FrIrCl6", "space_group": "R-3m", "property": "magnetic ground state among collinear orders", "method": {"name": "r²SCAN+rVV10", "program": "dft", "known_error": "On oxides and halides that come out as metals without a U in our tests, it told rightly whether a magnet has a net moment or is an antiferromagnet in 25 of 44, and gave moments to 32 of 38 that have no magnetic order."}, "notes": ["The moments are spins alone, and a site's is that within a sphere whose radius is about 0.4 of its atom's shortest bond. That holds only a third to three quarters of a 4d or 5d ion's spin.", "The values with spin–orbit coupling rest on a further run, with no atom moved and the spins started along c. All the others leave it out.", "Nearly all the compounds of Fr from which the hull is built are copies of like elements' compounds, so a missing competing phase is likelier than usual.", "Without a U, r²SCAN+rVV10 can turn an insulating oxide or halide with moments into a metal.", "The magnetic orders were compared without spin–orbit coupling, which is strong on Ir, and can change which is lowest.", "r²SCAN+rVV10 can give a metal moments that are too large, or that the real one lacks, and can choose the wrong order."], "caution": "Some of these results are doubtful; see the notes after them.", "values": {"magnetic_order": "ferromagnetic", "kind_of_order_is_decided_in_this_method": true, "net_moment_μB_per_formula_unit": 2.0, "magnetisation_T": 0.1, "site_moments_μB": {"Ir": 0.9, "Cl": 0.11}, "spin_polarisation_at_fermi_level_percent": -100, "whole_band_gap_of_the_insulating_spin_eV": 2.71, "with_spin_orbit": {"sizes_of_spin_moments_μB": {"Ir": 0.76}, "net_spin_moment_μB_per_formula_unit": 1.67}, "without_it_on_the_same_k_points": {"sizes_of_spin_moments_μB": {"Ir": 0.9}, "net_spin_moment_μB_per_formula_unit": 2.0}, "list_of_orders": [{"order": "parallel spins", "energy_meV_per_magnetic_atom": 0}, {"order": "spins opposed in none of the Ir–Ir pairs at 6.70 Å and all at 7.15 Å", "energy_meV_per_magnetic_atom": 13.5}, {"order": "spins opposed in 1/3 of the Ir–Ir pairs at 6.70 Å and 1/6 at 7.15 Å", "energy_meV_per_magnetic_atom": 18.1}, {"order": "spins opposed in 2/3 of the Ir–Ir pairs at 6.70 Å and 1/3 at 7.15 Å", "energy_meV_per_magnetic_atom": 32}]}, "structure": {"cell": {"a": 6.703, "c": 18.034}, "sites": [["Fr", "3a", 0, 0, 0], ["Ir", "3b", 0, 0, 0.5], ["Cl", "18h", 0.1625, 0.8375, 0.427]], "relaxed_in": "r²SCAN+rVV10", "starting_structure": "a guess, made by putting other elements into another crystal's structure, with its cell estimated from like compounds, by learned potentials and a fit to DFT's volumes"}, "ground_state": {"method": "r²SCAN+rVV10", "program": "dft", "energy_above_hull_meV_per_atom": 33}, "notes_on_the_results": {"notes": ["By their coarse meshes of k-points, the list's energies can be several meV off.", "The polarisation is averaged over about 0.1 eV, and is negative since it favours the minority spin.", "This is the lowest state found from eight collinear starts. The list's distances and energies, per Ir, are from rougher runs with fewer k-points, on the structure relaxed from parallel spins. With the full k-points, and relaxed only where that promised a gain, the best other state lies 13.6 meV per Ir higher. The list leaves out further states, from +49 up.", "The Ir ions lie on a symmetry axis and, by a rough count from the net moment, may have their d level partly filled. Uniform strains that split it led to no clearly lower state, but no run started from a Jahn–Teller distortion that alternates from ion to ion. So r²SCAN+rVV10 could have missed a gap that needs such a distortion, or an order of the orbitals or charges.", "It is a half-metal, with its gap in the majority spin.", "Spin–orbit coupling takes the ground state's density of states at the Fermi level from 0.53 to 0.39 per eV per atom.", "By the formula's charges, its Ir has four 5d electrons, and in an octahedron spin–orbit coupling usually leaves such an ion with no moment (J = 0). So the real crystal may well have no moments on Ir, and no order of them. In our tests K₂OsBr₆ and Ba₂YIrO₆ kept their moments even with the coupling, though both are really non-magnetic (Warzanowski et al., doi:10.1103/PhysRevB.108.125120, 2023; and Hammerath et al., arXiv:1707.06027, 2017)."]}}